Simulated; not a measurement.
{"formula": "Ho2CoIn8", "space_group": "P4/mmm", "property": "surface energy and work function", "of": {"face": "(0 0 1)", "terminations": ["2 In, with Co at 1.44 Å beneath it as cut", "HoIn, with 2 In at 2.33 Å beneath it as cut"]}, "method": {"name": "r²SCAN on a slab", "program": "our DFT code", "known_error": "In our r²SCAN tests on four faces of Fe and Ni, work functions were 0.25 to 1.0 eV too low, and Fe's mean surface energy matched measurement; other magnets' are untested."}, "notes": ["The slab was started in the crystal's magnetic order, and no other was tried at the face.", "The surface stress is rough: in our test on one face of a metal, it went from 0.8 to 1.9 N/m with the mesh and the thickness.", "The moments are sizes, for each element's outermost atoms, however deep those lie. Each is within a sphere whose radius is about 0.4 of its atom's shortest bond, so a change in that bond at the face changes the value by that alone.", "The cut breaks 19.3 Ho–In (3.21 Å) and 19.3 In–In (3.20 Å) bonds per nm², for the two new faces together.", "The slab's two sides differ, so its energy and stress are their means, and any pair of numbers is in the order of the terminations.", "The slab is bare and stoichiometric. A learned potential (PET-OMat) chose its cut and starting positions, from which r²SCAN relaxed it, with its middle held. A reconstruction may have been missed, and no other thickness was tried.", "The remaining notes are on the crystal's structure and ground state.", "Ho is calculated as trivalent, with its 4f electrons held in the core, so their moment and levels are left out. Its PAW file is pslibrary's, regenerated with an added f projector that was set by agreement with VASP."], "caution": "The crystal's structure or ground state is in some doubt; see the notes after the results.", "values": {"mean_surface_energy_J_per_m2": 0.93, "work_function_eV": [3.97, 3.49], "mean_tensile_surface_stress_averaged_over_directions_N_per_m": 1.5, "outer_atoms_move_out_from_slab_middle_A": [{"In": 0.05}, {"In": 0.06, "Ho": -0.1}], "moment_within_spheres_of_topmost_atoms_μB": [{"Co": 1.21}, {"Co": 1.21}], "their_moment_within_spheres_in_the_crystal_μB": [{"Co": 0.42}, {"Co": 0.42}]}, "structure": {"cell": {"a": 4.549, "c": 12.038}, "sites": [["Ho", "2g", 0, 0, 0.307], ["Co", "1a", 0, 0, 0], ["In", "2e", 0, 0.5, 0.5], ["In", "2h", 0.5, 0.5, 0.3065], ["In", "4i", 0, 0.5, 0.1192]], "relaxed_in": "r²SCAN", "starting_structure": "a calculated one from the Materials Project", "slab": {"atoms": 22, "thickness_A": 12.0, "surface_cell": {"a": 4.55, "b": 9.1, "gamma": 90.0}}}, "ground_state": {"method": "r²SCAN", "program": "our DFT code", "energy_above_hull_meV_per_atom": 0, "magnetic_order_without_4f_moments": "antiferromagnetic", "kind_of_order_is_decided_in_this_method": false}, "notes_on_the_results": {"notes": ["Another cut of this face gives 0.85 J/m², as the mean of its two sides.", "The remaining notes are on the crystal's structure and ground state.", "The magnetic order is undecided, since the lowest states are too close to rank with confidence. Only some starts reach its moments, and DFT often gives such a metal moments that the real one lacks, so this one's may not be real. In the real crystal, ordered 4f spins can induce such weak moments, and set their order."]}, "run_times": {"this_property": ["The learned potential PET-OMat, first guess at the structure, which DFT may not use (22 atoms): 9 s on 4 vCPUs (AMD EPYC).", "The learned potential PET-OMat, screening and relaxations of candidate slabs, 4 runs (at most 96 atoms): from 31 s (1 face) to 3.1 min (9 faces) on 16 vCPUs (AMD EPYC), summing to 5.5 min.", "Our DFT code, r²SCAN relaxation in a fixed cell, 6 runs (spin-polarised, cell with vacuum): from 70 s (22 atoms, 32 k-points, 4 steps) to 25 min (88 atoms, 12 k-points, 6 steps) on 16 vCPUs, summing to 42 min.", "Our DFT code, r²SCAN single point, 14 runs: from 47 s (22 atoms, 432 k-points) to 30 min (88 atoms, 30 k-points, spin-polarised, cell with vacuum) on 16 vCPUs (Intel Xeon), summing to 82 min.", "Together these used 35 vCPU-hours.", "These runs were for 5 cuts of its faces together."]}}